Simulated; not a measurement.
{"film": "Ir", "face": "Ir(111)", "precursor": "Ir(EtCp)(chd)", "co_reactants": ["O3"], "abbreviations": {"EtCpH": "1-ethylcyclopentadiene, C7H10", "EtCp": "ethylcyclopentadienyl, C7H9", "chd": "1,3-cyclohexadiene, C6H8", "C6H6": "benzene, C6H6"}, "about": "A calculated cycle of thermal atomic layer deposition (ALD), in growth on one face of the film itself, so it says nothing of nucleation on another material. Its values are calculated, and use a measurement only where they say so. The precursor and the process may never have been tried, and volatility wasn't calculated. * marks an adsorbed species, (g) a gas and (s) a solid. Formulas show which atoms are joined, and no multiple bonds.", "caveat": "In rev-vdW-DF2's tests of this slab with Cl, CO and an adatom, a finer k-mesh than the energies' moved an energy of adsorption by up to 0.02 eV (1.0%), a wider cell (where the site was the same) by 0.05 eV (2.3%), and more held layers by 0.06 eV (2.9%), where the percentages are of those energies' mean size.", "series": ["Thermal ALD on Ir(111) with O3, in which the metal's precursor changes", "Thermal ALD on Ir(111) from Ir(EtCp)(chd), in which the co-reactant changes", "Thermal ALD from Ir(EtCp)(chd) and O3, in which the film or its face changes"], "conditions": "Ir(EtCp)(chd) at 10 Pa for 2 s, then O3 at 100 Pa for 10 s, each followed by 5 s in vacuum.", "method": {"slab": "The slab was cut from the crystal at rev-vdW-DF2's lattice (a = 3.859 Å), and is 11.1 Å thick, with its lowest 67% of atoms held.", "dft": "Plane-wave PAW DFT in our DFT code. Each adsorbed fragment and each step was calculated alone on a slab about 11 to 14 Å wide. Learned potentials proposed poses and paths, and rev-vdW-DF2 gave the structures and the adsorbates' harmonic vibrations. r²SCAN+rVV10, optB88-vdW and RPBE are single points on those. optB88-vdW is close kin to rev-vdW-DF2, so their agreement shows little. RPBE has no dispersion, and can leave a molecule unbound on those structures, which acts as a false barrier to its landing, so its kinetics means little for bulky precursors.", "network": "The steps were listed by rule: the loss of each ligand, the scissions of small fragments, chosen transfers of H and of ligands, and the ways to volatile products. A step outside that list may be faster. A metal complex or silane that any of our cycles doses is taken only in the pose in which it lands, even where a step makes it on the face. Some have a form that is lower by 0.2 to about 2 eV, so such a step can be far too slow. A larger ligand breaks down only by the one or two routes that a rough search with the learned potential PET-MAD found easiest, and takes H in one order. That choice matters: for one Ru precursor, adding other cycles' carbon fragments cut the growth 7 to 600 times, and the precursor's own deposition thousands of times.", "rates": "Harmonic transition-state theory, on the adsorbates' own modes less a saddle's lowest, with those under 50 cm⁻¹ raised to that, and ideal gases with their full entropy. There's no tunnelling, and equivalent paths count once. Diffusion and a molecule's landing in its adsorbed state are assumed to have no barrier. An atom joins or leaves a solid, with no barrier, as a bare adatom. On a flat face a lone one usually lies well above the solid, so the last ligand may leave more easily at a real step or island. A metal atom can also do so with one of the face's O, as at a kink, and in a further run with one halogen. Either can give etching, which may or may not be real. Where DFT's layers of a compound film's own elements, or of Al or Zn, gather into islands, atoms also pass straight between those and the solids, which can speed etching as well as growth, though a step's values are a lone adatom's. Other atoms first have to leave theirs.", "simulation": "Our own mean-field rate equations, with 15 sites a nm² and nothing fitted to measurements, ran from the clean face for up to 100 cycles. Residues can go on building up for thousands, so even a growth that isn't marked as still changing may later fall, or stop. By-products never return, one with a metal, Si or B but no C or H leaves no faster than its vapour pressure in that functional allows (where it isn't also a reactant, and the calculated solids and 100 Pa of O2 can make it up; RPBE's is often many powers of ten above the others', and can give false etching), and the face keeps its structure. In a cycle, residues stay on top and block the face, and a solid that their chemical potentials favour is only noted. The precursor was also run by itself, on the steps that all its cycles on this face share, and once more with its metal's carbides, nitrides, oxides and phosphides free to grow and one atomic layer of the film within reach. Any carbon of its own can also become graphite, with no barrier, in a third such run, and in no other. In those three its own O, and its N except on a nitride, are crowded as its other fragments are. No other solid has a surface of its own, so the model can miss the growth of an oxide that ends a real window. The cycles ended sooner only where they repeated exactly, or were very slow to integrate. Any others are marked as still changing if their deposit varied by over 5% plus 0.005 atoms a nm² in the last 30, unless they swing. A swing's mean can depend on the time steps. Bare foreign adatoms that are under 1e-20 a site name no solid, unless the face also holds islands of them, or bare carbon chains.", "crowding": "A fragment's binding weakens as in DFT's layers of it, or of one with the same two or more atoms other than H, and steeply beyond the densest, which a small cell can make too sharp for a large ligand. Any other, and NH3, is raised by the layer's spreading pressure times its van der Waals footprint, and if it's volatile by at most its binding. Any attraction in DFT's layers is left out, unless single atoms gather into islands. A gas with a calculated vapour pressure counts as volatile above 1e-4 Pa, a sharp switch that can itself start or stop the growth. Only this cycle's own layers lend their curves, so another cycle on this face may crowd the same fragment differently. A molecule that may lie on top of the layer takes almost no room, so one that evaporates slowly can pile up past a layer. A metal complex's saddle is raised as its reactants are, and any other by the mean of its two sides. There are no hydrogen bonds between unlike species, so NH3 and H2O are hindered too much. In 5678 of our rev-vdW-DF2 calculations of a fragment or a saddle in a layer of another, made after this rule was chosen, the mean rise was 0.52 eV, and 0.80 eV by this rule, whose mean error was 0.50 eV (77% of the rises' mean size). 40% of those layers were of O, CO, Cl or F, and 75% on pure metals. A full layer can jam, since a step's products need their whole size in it, which can give a false lack of growth. Growth can be very sensitive to those sizes: making one residue 7% smaller cut one cycle's a hundredfold, and giving fragments that differ only in H their own sizes, in place of one, moved some onsets by over 200 K, in several functionals alike. The model also assumes that H crowds only H, that bare metal atoms crowd only each other, that a co-reactant's own O, N, halogen, Si, B, Al or Zn species crowd only each other (but for O beside a halide or oxide precursor), and that all the rest crowd each other. In DFT's layers those groups do crowd each other. The assumption stands in for a real layer's defects and for reactions on top of it, so the groups' amounts can add up to more than a real face holds. One further run has a single group. Where a layer was calculated in two cells, and its lone fragment binds more strongly in the wider one than in the narrower, that gain is left out, as is any smaller repulsion."}, "checks_against_measurements": ["This model missed our pass mark against published processes (70% of each outcome right, and temperatures within 50 K, better than guessing their median and 75% in order). So did an earlier version, whose cases guided its changes. It ran at its own doses, on flat faces, and is fitted to no case, but wasn't built blind to any. Growth counted, self-limited or not, at any temperature that the paper tried, unless one foreign solid stayed favoured. The figures are rev-vdW-DF2's. Its new cases are too few for a pass. Of 6 processes that grew the metal, it grew it in 3, but all of those are just old cases with one more dose. In 6 that grew an oxide or a nitride, it grew no metal, but nothing else either. For 7 precursors, its temperatures of decomposition were a mean 219 K from the published ones (42% of the absolute temperature; +162 K with its sign), or 120 K (23%; +40 K) if their carbon can become graphite, against 85 K for guessing their median. Many of the published ones are only upper bounds, and one is disputed. On the old cases, which are no test of the changes, it grew the metal in 19 of the 24 that did (RPBE in 4, and rev-vdW-DF2 in 2 if every adsorbate crowds every other), and wrongly in 3 of the 11 that didn't. It was off by 78 K (16%; +58 K) in 18 lowest reported temperatures of growth, against 47 K for guessing, and by 267 K (50%; +255 K) in 8 of decomposition, or 126 K (24%; +37 K) with graphite, against 86 K. Temperatures outside 50 to 650 °C count as those ends, and without graphite 9 of the 15 precursors didn't decompose below 650 °C. Most of the processes that grew the metal burn the ligands of Ru, Rh or Ir, and none confirms the model's growth from a chloride, or of a silicide or an aluminide.", "Against the tabulated enthalpies of 26 whole reactions of 12 precursors (halides, carbonyls and RuO₄), for each molecule of precursor, the mean absolute error was 1.57 eV (47% of the mean size) in rev-vdW-DF2, 1.59 (47%) in r²SCAN+rVV10, 1.94 (57%) in optB88-vdW and 1.76 (52%) in RPBE. Every one was too far uphill in every method, so the methods' spread doesn't show this error. VASP repeated three of them in all but RPBE, and was a further 0.05 to 0.36 eV uphill (2% to 13% of the error). In rev-vdW-DF2, 93 differences between them of over 0.3 eV (5.1 on average) were 15% off, and 95% had the right sign. So rev-vdW-DF2 missed our pass mark (0.5 eV and 15%). For 3 that burn two precursors' ligands, the mean absolute error was 5.53 eV (8.9% of the mean size) in rev-vdW-DF2, 4.46 (7.1%) in r²SCAN+rVV10, 5.67 (9.1%) in optB88-vdW and 4.88 (7.8%) in RPBE. So rev-vdW-DF2 missed our pass mark (the same).", "Against 15 barriers of small molecules on Ru, Rh, Ir and NiAl, derived from measurements (three are those of functionals that match molecular beams, one of them RPBE), the mean absolute error was 0.41 eV (46% of the mean size) in rev-vdW-DF2, 0.50 (55%) in r²SCAN+rVV10, 0.35 (39%) in optB88-vdW and 0.16 (18%) in RPBE. On average rev-vdW-DF2 put the 7 from the gas 0.56 eV (77%) too low, the 5 splittings on the surface 0.29 eV (31%) too low and the 3 recombinations 0.28 eV (22%) too high. In rev-vdW-DF2, 29 differences between them of over 0.2 eV (0.87 on average) were 58% off, and 86% had the right sign. So rev-vdW-DF2 missed our pass mark (0.2 eV and 25%, with differences under 50% off and 85% right in sign). RPBE met it. Trends between faces are barely tested. No measured case had a halogen, a precursor or a large ligand, or was on Mo or a silicide.", "Against 9 binding energies of H, O and small molecules on Ru, Rh and Ir, derived from measurements, the mean absolute error was 0.33 eV (29% of the mean size) in rev-vdW-DF2, 0.49 (43%) in r²SCAN+rVV10, 0.33 (29%) in optB88-vdW and 0.29 (25%) in RPBE. In rev-vdW-DF2, all of them were too strong. RPBE's error is mostly that of NH₃ and two alkanes, which it binds too weakly or not at all. In rev-vdW-DF2, 7 differences between them of over 0.2 eV (0.61 on average) were 25% off, and 100% had the right sign. So rev-vdW-DF2 missed our pass mark (0.2 eV and 25%, with differences under 50% off and 85% right in sign). Trends between faces are barely tested. No measured case had a halogen, a precursor or a large ligand, or was on Mo or a compound."], "this_network": {"fragments": 117, "steps": {"with a saddle": 200, "with no saddle on their lowest proposed path": 2, "with an estimated top": 6, "left out for want of a value": 1}, "layers": 12, "left_out": ["CH3CH* + O* → CH3C* + OH*"]}, "how_steps_are_given": "Each functional's list is the reaction energy and the barrier (electronic, in eV), and log10 of the rate constant per second at 200, 300 and 400 °C. All are for the bare face, and count from reactants that lie apart, so crowding changes them. A rate is the constant times each reactant's coverage, and a landing's is for one site at its dose's pressure. The bonds and the prefactor are rev-vdW-DF2's, and the prefactor goes with the electronic barrier at 300 °C. The lists of fastest steps rank only scissions, chosen transfers and desorption, and not additions or most other reverse steps, which may be faster.", "cycle": {"simulation": "rev-vdW-DF2's at 350 °C", "outcome": "self-limited growth", "its last cycle's balance for each Ir atom, to two figures, without traces but with side reactions, which an endless supply of gas can make huge": "1.2 Ir(EtCp)(chd)(g) + 2.8e+06 O3(g) → Ir(s) + 0.18 IrO3(g) + 0.23 C6H6(g) + 14 CO2(g) + 3.1 H2(g) + 4.2e+06 O2(g) + 6.2 H2O(g)", "route": "One closed route along that cycle's net flows, for one unit of Ir. Others run beside it, so its net reaction needn't be the balance.", "net": {"reaction": "Ir(EtCp)(chd)(g) + 69/2 O3(g) → Ir(s) + 13 CO2(g) + 69/2 O2(g) + 17/2 H2O(g)", "electronic energy, and free energy at 200, 300 and 400 °C with each gas at 1 bar, in eV": {"rev-vdW-DF2": [-117.37, -131.08, -134.06, -136.97], "r²SCAN+rVV10": [-133.64, -147.36, -150.34, -153.25], "optB88-vdW": [-119.19, -132.91, -135.89, -138.8], "RPBE": [-122.14, -135.85, -138.84, -141.74]}, "agreement": "The functionals agree on the sign at 300 °C, where they differ by up to 16.28 eV, or 12% of its mean size.", "by_other_methods": {"about": "Enthalpy at 298 K, partly from measurement. The gases and the solid's free atoms are in each method, in Gaussians, with rev-vdW-DF2's vibrations. The atoms condense by their elements' measured enthalpies of sublimation (CRC Handbook, 2000), and a compound forms from its elements in rev-vdW-DF2. It has no spin–orbit coupling, whose lowering of a heavy atom would put deposition further downhill. No rate or simulation uses it. Against the tabulated enthalpies of 12 reductions of gaseous halides and oxides by H₂, the mean absolute error was 0.46 eV (20% of the mean size) in ωB97M-V, 0.55 (23%) in ωB97M(2) and 0.35 (15%) in CCSD(T). So ωB97M-V missed our pass mark (0.5 eV and 15%). On the 26 reactions by which the slabs' methods were checked, the mean absolute error was 0.72 eV (21% of the mean size) in ωB97M-V, 0.85 (25%) in ωB97M(2) and 0.32 (9.4%) in CCSD(T). On the 3 that burn ligands, the mean absolute error was 1.68 eV (2.7% of the mean size) in ωB97M-V, 1.68 (2.7%) in ωB97M(2) and 0.32 (2.1%) in CCSD(T) (on the 1 that gave a value). No scored case had Rh or Ir.", "enthalpy_at_25_°C_eV": {"CCSD(T)": -129.67, "ωB97M-V": -140.01, "ωB97M(2)": -138.13}}}, "doses": [{"dose": "Ir(EtCp)(chd)", "sum": "Ir(EtCp)(chd)(g) + 11/2 O* → Ir(s) + CCHCHC(C)CHC* + CCHCHCHC* + 11/2 H2O(g) + C*", "steps": [{"step": "Ir(EtCp)(chd)(g) → Ir(EtCp)(chd)*", "rev-vdW-DF2": [-1.29, 0.0, 3.6, 3.6, 3.5], "r²SCAN+rVV10": [-1.71, 0.0, 3.6, 3.6, 3.5], "optB88-vdW": [-1.39, 0.0, 3.6, 3.6, 3.5], "RPBE": [0.55, 0.55, -7.9, -6.9, -6.1]}, {"step": "Ir(EtCp)(chd)* → Ir(chd)* + (EtCp)*", "note": "Its top is the highest of several saddles.", "rev-vdW-DF2": [-2.9, 0.42, 9.3, 9.9, 10.4], "r²SCAN+rVV10": [-3.12, 0.38, 9.8, 10.3, 10.7], "optB88-vdW": [-2.75, 0.55, 8.0, 8.8, 9.4], "RPBE": [-2.21, 1.06, 2.5, 4.3, 5.6], "bonds_at_the_saddle": "Ir–C 2.13 Å", "log10_prefactor": 13.6}, {"step": "Ir(chd)* → Ir(cyclo[CH2CHCHCHCHCH])* + H*", "rev-vdW-DF2": [-0.08, 0.57, 8.1, 8.8, 9.4], "r²SCAN+rVV10": [-0.14, 0.59, 7.8, 8.7, 9.2], "optB88-vdW": [-0.04, 0.58, 8.0, 8.8, 9.3], "RPBE": [0.04, 0.87, 4.9, 6.2, 7.2], "bonds_at_the_saddle": "C–H 1.53 Å", "log10_prefactor": 13.9}, {"step": "(EtCp)* → cyclo[C(CHCH3)CHCHCHCH]* + H*", "rev-vdW-DF2": [-0.56, 0.42, 9.7, 10.3, 10.8], "r²SCAN+rVV10": [-0.69, 0.35, 10.5, 10.9, 11.3], "optB88-vdW": [-0.5, 0.51, 8.7, 9.5, 10.0], "RPBE": [-0.36, 0.56, 8.2, 9.0, 9.7], "bonds_at_the_saddle": "C–H 1.39 Å", "log10_prefactor": 14.0}, {"step": "Ir(cyclo[CH2CHCHCHCHCH])* → Ir* + cyclo[CH2CHCHCHCHCH]*", "rev-vdW-DF2": [0.1, 0.68, 4.5, 5.6, 6.4], "r²SCAN+rVV10": [0.0, 0.62, 5.2, 6.2, 6.9], "optB88-vdW": [0.19, 0.78, 3.5, 4.8, 5.7], "RPBE": [0.91, 1.55, -4.7, -2.0, -0.1], "bonds_at_the_saddle": "Ir–C 2.31 Å", "log10_prefactor": 11.6}, {"step": "cyclo[C(CHCH3)CHCHCHCH]* → cyclo[C(CHCH2)CHCHCHCH]* + H*", "rev-vdW-DF2": [-0.11, 0.69, 6.5, 7.6, 8.4], "r²SCAN+rVV10": [-0.17, 0.67, 6.8, 7.9, 8.6], "optB88-vdW": [-0.03, 0.81, 5.4, 6.7, 7.6], "RPBE": [0.09, 0.87, 4.6, 6.1, 7.1], "bonds_at_the_saddle": "C–H 1.48 Å", "log10_prefactor": 13.7}, {"step": "cyclo[C(CHCH2)CHCHCHCH]* → cyclo[C(CHCH)CHCHCHCH]* + H*", "rev-vdW-DF2": [0.07, 0.71, 6.8, 8.0, 8.8], "r²SCAN+rVV10": [-0.05, 0.63, 7.7, 8.7, 9.4], "optB88-vdW": [0.15, 0.82, 5.6, 7.0, 7.9], "RPBE": [0.12, 0.77, 6.1, 7.4, 8.3], "bonds_at_the_saddle": "C–H 1.47 Å", "log10_prefactor": 14.2}, {"step": "cyclo[C(CHCH)CHCHCHCH]* → cyclo[C(CHC)CHCHCHCH]* + H*", "rev-vdW-DF2": [0.06, 0.56, 8.6, 9.4, 10.0], "r²SCAN+rVV10": [0.03, 0.53, 8.9, 9.7, 10.3], "optB88-vdW": [0.1, 0.62, 8.0, 8.9, 9.6], "RPBE": [0.09, 0.58, 8.3, 9.2, 9.8], "bonds_at_the_saddle": "C–H 1.54 Å", "log10_prefactor": 14.3}, {"step": "cyclo[C(CHC)CHCHCHCH]* → cyclo[C(CHC)CCHCHCH]* + H*", "rev-vdW-DF2": [0.53, 1.11, 2.8, 4.6, 5.9], "r²SCAN+rVV10": [0.48, 1.11, 2.7, 4.6, 5.9], "optB88-vdW": [0.61, 1.22, 1.5, 3.6, 5.0], "RPBE": [0.58, 1.19, 1.9, 3.9, 5.3], "bonds_at_the_saddle": "C–H 1.56 Å", "log10_prefactor": 14.3}, {"step": "cyclo[CH2CHCHCHCHCH]* → C6H6* + H*", "rev-vdW-DF2": [-0.47, 0.44, 9.3, 9.9, 10.4], "r²SCAN+rVV10": [-0.54, 0.41, 9.6, 10.2, 10.6], "optB88-vdW": [-0.41, 0.54, 8.2, 9.0, 9.6], "RPBE": [-0.35, 0.55, 8.1, 9.0, 9.6], "bonds_at_the_saddle": "C–H 1.50 Å", "log10_prefactor": 13.8}, {"step": "cyclo[C(CHC)CCHCHCH]* → cyclo[C(CHC)CCCHCH]* + H*", "rev-vdW-DF2": [0.47, 1.09, 3.6, 5.5, 6.9], "r²SCAN+rVV10": [0.55, 1.16, 3.0, 5.0, 6.4], "optB88-vdW": [0.32, 1.01, 4.5, 6.3, 7.5], "RPBE": [0.08, 0.84, 6.3, 7.8, 8.8], "bonds_at_the_saddle": "C–H 1.49 Å", "log10_prefactor": 15.2}, {"step": "C6H6* → cyclo[CCHCHCHCHCH]* + H*", "rev-vdW-DF2": [0.56, 1.2, 2.2, 4.2, 5.7], "r²SCAN+rVV10": [0.47, 1.16, 2.6, 4.5, 5.9], "optB88-vdW": [0.62, 1.29, 1.2, 3.4, 4.9], "RPBE": [0.6, 1.26, 1.6, 3.7, 5.2], "bonds_at_the_saddle": "C–H 1.58 Å", "log10_prefactor": 14.7}, {"step": "cyclo[C(CHC)CCCHCH]* → CCHCHC(C)CHC*", "note": "Its top is the highest of several saddles.", "rev-vdW-DF2": [-0.96, 0.18, 11.5, 11.8, 12.0], "r²SCAN+rVV10": [-1.16, 0.16, 11.7, 11.9, 12.1], "optB88-vdW": [-0.8, 0.26, 10.6, 11.0, 11.3], "RPBE": [-0.69, 0.26, 10.6, 11.0, 11.3], "bonds_at_the_saddle": "C–C 1.81 Å", "log10_prefactor": 13.3}, {"step": "cyclo[CCHCHCHCHCH]* → cyclo[CCCHCHCHCH]* + H*", "rev-vdW-DF2": [0.26, 1.01, 3.8, 5.6, 6.9], "r²SCAN+rVV10": [0.37, 1.17, 2.1, 4.2, 5.7], "optB88-vdW": [0.09, 0.84, 5.6, 7.1, 8.1], "RPBE": [-0.25, 0.51, 9.1, 10.0, 10.7], "bonds_at_the_saddle": "C–H 1.23 Å", "log10_prefactor": 14.5}, {"step": "cyclo[CCCHCHCHCH]* → CCHCHCHCHC*", "rev-vdW-DF2": [-0.6, 1.0, 3.3, 5.1, 6.3], "r²SCAN+rVV10": [-0.85, 1.04, 2.9, 4.7, 6.0], "optB88-vdW": [-0.36, 1.08, 2.5, 4.4, 5.7], "RPBE": [-0.09, 1.03, 3.0, 4.8, 6.1], "bonds_at_the_saddle": "C–C 1.85 Å", "log10_prefactor": 13.9}, {"step": "CCHCHCHCHC* → CCHCHCHCC* + H*", "rev-vdW-DF2": [0.47, 1.58, -1.3, 1.4, 3.4], "r²SCAN+rVV10": [0.55, 1.74, -3.0, 0.0, 2.2], "optB88-vdW": [0.34, 1.5, -0.5, 2.1, 4.0], "RPBE": [0.12, 1.29, 1.7, 4.0, 5.5], "bonds_at_the_saddle": "C–H 1.41 Å", "log10_prefactor": 15.3}, {"step": "CCHCHCHCC* → CCHCHCHC* + C*", "rev-vdW-DF2": [-0.56, 0.9, 4.0, 5.6, 6.7], "r²SCAN+rVV10": [-0.75, 0.92, 3.8, 5.4, 6.6], "optB88-vdW": [-0.4, 1.0, 3.0, 4.8, 6.0], "RPBE": [-0.23, 1.04, 2.5, 4.4, 5.7], "bonds_at_the_saddle": "C–C 1.92 Å", "log10_prefactor": 13.5}, {"step": "Ir* → Ir(s)", "reaction_energy_eV": {"rev-vdW-DF2": -1.83, "r²SCAN+rVV10": -1.93, "optB88-vdW": -1.73, "RPBE": -1.72}}, {"step": "H* + O* → OH*", "times": "11", "rev-vdW-DF2": [0.26, 1.18, 1.0, 3.1, 4.6], "r²SCAN+rVV10": [0.29, 1.33, -0.6, 1.8, 3.5], "optB88-vdW": [0.25, 1.21, 0.7, 2.9, 4.4], "RPBE": [0.2, 1.17, 1.1, 3.2, 4.7], "bonds_at_the_saddle": "O–H 1.43 Å", "log10_prefactor": 13.5}, {"step": "2 OH* → H2O* + O*", "times": "11/2", "rev-vdW-DF2": [-0.49, 0.0, 13.0, 13.1, 13.1], "r²SCAN+rVV10": [-0.47, 0.0, 13.0, 13.1, 13.1], "optB88-vdW": [-0.48, 0.0, 13.0, 13.1, 13.1], "RPBE": [-0.58, 0.0, 13.0, 13.1, 13.1], "bonds_at_the_saddle": "O–H 1.23 Å, H–O 1.20 Å", "log10_prefactor": 13.1}, {"step": "H2O* → H2O(g)", "times": "11/2", "rev-vdW-DF2": [0.53, 0.53, 10.0, 10.8, 11.3], "r²SCAN+rVV10": [0.7, 0.7, 8.2, 9.3, 10.1], "optB88-vdW": [0.52, 0.52, 10.1, 10.9, 11.4], "RPBE": [0.08, 0.08, 13.0, 13.1, 13.1], "log10_prefactor": 15.5}]}, {"dose": "O3", "sum": "CCHCHC(C)CHC* + CCHCHCHC* + 69/2 O3(g) + C* → 13 CO2(g) + 69/2 O2(g) + 3 H2O(g) + 11/2 O*", "steps": [{"step": "CCHCHC(C)CHC* → CCHCHCCHC* + C*", "rev-vdW-DF2": [0.07, 1.46, -2.2, 0.4, 2.3], "r²SCAN+rVV10": [-0.01, 1.42, -1.8, 0.8, 2.6], "optB88-vdW": [0.04, 1.51, -2.7, 0.1, 2.0], "RPBE": [0.05, 1.61, -3.8, -0.9, 1.2], "bonds_at_the_saddle": "C–C 2.71 Å", "log10_prefactor": 13.3}, {"step": "CCHCHCCHC* → CHCCHCHC* + C*", "rev-vdW-DF2": [0.17, 1.29, -0.2, 2.1, 3.8], "r²SCAN+rVV10": [0.1, 1.31, -0.5, 1.9, 3.6], "optB88-vdW": [0.2, 1.27, -0.1, 2.2, 3.9], "RPBE": [0.21, 1.31, -0.4, 1.9, 3.6], "bonds_at_the_saddle": "C–C 2.23 Å", "log10_prefactor": 13.4}, {"step": "CHCCHCHC* → CCHCHC* + CH*", "note": "Its lowest proposed path had no saddle. Any further barrier is the height of a pose on that path over the lowest one.", "rev-vdW-DF2": [-0.46, 3.3, 4.9, 6.1], "r²SCAN+rVV10": [-0.66, 0.95, 3.2, 4.9, 6.1], "optB88-vdW": [-0.28, 0.99, 2.8, 4.5, 5.8], "RPBE": [-0.27, 0.98, 2.9, 4.6, 5.8], "log10_prefactor": 13.2}, {"step": "CCHCHC* → CHCHC* + C*", "rev-vdW-DF2": [0.53, 1.65, -3.9, -0.9, 1.2], "r²SCAN+rVV10": [0.42, 1.69, -4.3, -1.3, 0.9], "optB88-vdW": [0.54, 1.65, -4.0, -0.9, 1.2], "RPBE": [0.57, 1.69, -4.3, -1.2, 0.9], "bonds_at_the_saddle": "C–C 2.13 Å", "log10_prefactor": 13.6}, {"step": "O3(g) → O3*", "times": "69/2", "rev-vdW-DF2": [-2.67, 0.0, 5.1, 5.0, 5.0], "r²SCAN+rVV10": [-3.07, 0.0, 5.1, 5.0, 5.0], "optB88-vdW": [-2.73, 0.0, 5.1, 5.0, 5.0], "RPBE": [-1.75, 0.0, 5.1, 5.0, 5.0]}, {"step": "O3* → O2* + O*, with no saddle by assumption", "times": "69/2", "note": "Many starts of O3* fell apart as they relaxed on the learned potential PET-MAD, so the simulation lets it split and rejoin with no saddle, beside any path that has one. DFT didn't test that.", "reaction_energy_eV": {"rev-vdW-DF2": -2.21, "r²SCAN+rVV10": -2.34, "optB88-vdW": -2.23, "RPBE": -2.12}}, {"step": "O2* → O2(g)", "times": "69/2", "rev-vdW-DF2": [1.59, 1.59, 0.3, 3.2, 5.1], "r²SCAN+rVV10": [1.55, 1.55, 0.8, 3.6, 5.5], "optB88-vdW": [1.61, 1.61, 0.2, 3.0, 5.0], "RPBE": [0.87, 0.87, 8.0, 9.5, 10.5], "log10_prefactor": 17.2}, {"step": "CCHCHCHC* + O* → CCHCH(O)CHC*", "rev-vdW-DF2": [0.71, 1.25, -1.2, 1.1, 2.8], "r²SCAN+rVV10": [0.72, 1.4, -2.8, -0.2, 1.6], "optB88-vdW": [0.77, 1.26, -1.2, 1.1, 2.7], "RPBE": [0.76, 1.26, -1.3, 1.0, 2.7], "bonds_at_the_saddle": "C–O 2.01 Å", "log10_prefactor": 12.1}, {"step": "CCHCH(O)CHC* → CCHCHO* + CHC*", "rev-vdW-DF2": [0.11, 0.87, 5.2, 6.7, 7.8], "r²SCAN+rVV10": [0.01, 0.9, 4.9, 6.5, 7.6], "optB88-vdW": [0.09, 0.84, 5.5, 7.0, 8.0], "RPBE": [-0.01, 0.87, 5.2, 6.8, 7.9], "bonds_at_the_saddle": "C–C 2.26 Å", "log10_prefactor": 14.4}, {"step": "CCHCHO* → CCHCO* + H*", "times": "2", "rev-vdW-DF2": [-0.08, 0.65, 7.9, 8.9, 9.6], "r²SCAN+rVV10": [-0.07, 0.68, 7.5, 8.5, 9.3], "optB88-vdW": [-0.04, 0.71, 7.1, 8.3, 9.1], "RPBE": [-0.16, 0.56, 8.8, 9.6, 10.2], "bonds_at_the_saddle": "C–H 1.46 Å", "log10_prefactor": 14.5}, {"step": "CCHCO* → CHC* + CO*", "times": "2", "rev-vdW-DF2": [-0.43, 0.69, 6.9, 8.1, 8.9], "r²SCAN+rVV10": [-0.61, 0.68, 7.0, 8.2, 9.0], "optB88-vdW": [-0.43, 0.67, 7.1, 8.3, 9.1], "RPBE": [-0.52, 0.69, 6.9, 8.2, 9.0], "bonds_at_the_saddle": "C–C 2.06 Å", "log10_prefactor": 14.2}, {"step": "CHCHC* + O* → CCHCHO*", "rev-vdW-DF2": [-0.27, 1.24, 0.0, 2.3, 3.9], "r²SCAN+rVV10": [-0.21, 1.4, -1.7, 0.9, 2.7], "optB88-vdW": [-0.34, 1.2, 0.5, 2.7, 4.2], "RPBE": [-0.44, 1.25, 0.0, 2.3, 3.9], "bonds_at_the_saddle": "C–O 2.19 Å", "log10_prefactor": 13.2}, {"step": "CHC* + O* → CHCO*", "times": "3", "rev-vdW-DF2": [-0.66, 1.32, -1.1, 1.3, 3.0], "r²SCAN+rVV10": [-0.48, 1.48, -2.9, -0.1, 1.8], "optB88-vdW": [-0.74, 1.29, -0.9, 1.5, 3.2], "RPBE": [-0.95, 1.3, -1.0, 1.5, 3.1], "bonds_at_the_saddle": "C–O 2.00 Å", "log10_prefactor": 12.9}, {"step": "CHCO* → CO* + CH*", "times": "3", "rev-vdW-DF2": [-1.31, 0.41, 9.4, 10.1, 10.6], "r²SCAN+rVV10": [-1.49, 0.37, 9.9, 10.5, 10.9], "optB88-vdW": [-1.3, 0.44, 9.2, 9.9, 10.4], "RPBE": [-1.37, 0.39, 9.6, 10.3, 10.8], "bonds_at_the_saddle": "C–C 1.66 Å", "log10_prefactor": 13.7}, {"step": "CH* + O* → HCO*", "times": "4", "rev-vdW-DF2": [0.29, 1.7, -4.9, -1.7, 0.5], "r²SCAN+rVV10": [0.35, 1.84, -6.3, -2.9, -0.5], "optB88-vdW": [0.21, 1.69, -4.7, -1.6, 0.6], "RPBE": [0.12, 1.67, -4.5, -1.4, 0.8], "bonds_at_the_saddle": "C–O 1.88 Å", "log10_prefactor": 13.2}, {"step": "HCO* → CO* + H*", "times": "4", "rev-vdW-DF2": [-1.07, 0.51, 8.8, 9.6, 10.2], "r²SCAN+rVV10": [-1.16, 0.61, 7.7, 8.8, 9.5], "optB88-vdW": [-1.07, 0.5, 8.9, 9.7, 10.3], "RPBE": [-1.24, 0.36, 10.4, 10.9, 11.3], "bonds_at_the_saddle": "C–H 1.18 Å", "log10_prefactor": 14.1}, {"step": "C* + O* → CO*", "times": "4", "rev-vdW-DF2": [-1.25, 1.87, -6.5, -3.0, -0.6], "r²SCAN+rVV10": [-1.18, 2.06, -8.5, -4.7, -2.0], "optB88-vdW": [-1.36, 1.87, -6.5, -3.0, -0.6], "RPBE": [-1.66, 1.83, -6.0, -2.6, -0.3], "bonds_at_the_saddle": "C–O 1.82 Å", "log10_prefactor": 13.4}, {"step": "CO* + O* → CO2*", "times": "13", "rev-vdW-DF2": [0.8, 1.28, -0.9, 1.5, 3.2], "r²SCAN+rVV10": [0.99, 1.42, -2.3, 0.4, 2.2], "optB88-vdW": [0.75, 1.3, -1.0, 1.4, 3.0], "RPBE": [0.36, 1.35, -1.5, 1.0, 2.7], "bonds_at_the_saddle": "O–C 1.76 Å", "log10_prefactor": 12.8}, {"step": "CO2* → CO2(g)", "times": "13", "rev-vdW-DF2": [0.17, 0.17, 12.3, 12.5, 12.6], "r²SCAN+rVV10": [0.26, 0.26, 11.4, 11.7, 11.9], "optB88-vdW": [0.22, 0.22, 11.8, 12.0, 12.2], "RPBE": [-0.1, 0.0, 13.0, 13.1, 13.1], "log10_prefactor": 14.0}, {"step": "H* + O* → OH*", "times": "6", "values": "as above"}, {"step": "2 OH* → H2O* + O*", "times": "3", "values": "as above"}, {"step": "H2O* → H2O(g)", "times": "3", "values": "as above"}]}]}, "competing_reactions": {"fastest_steps_of_each_reactant_and_ligand": {"Ir(EtCp)(chd)*": [{"step": "Ir(EtCp)(chd)* → Ir(chd)* + (EtCp)*", "values": "as above"}, {"step": "Ir(EtCp)(chd)* → Ir(cyclo[CH2CHCHCHCHCH])(EtCp)* + H*", "rev-vdW-DF2": [-2.67, 0.52, 8.6, 9.6, 10.2], "r²SCAN+rVV10": [-2.94, 0.67, 7.0, 8.2, 9.1], "optB88-vdW": [-2.51, 0.51, 8.7, 9.6, 10.2], "RPBE": [-1.53, 0.06, 13.0, 13.1, 13.1], "bonds_at_the_saddle": "C–H 1.61 Å", "log10_prefactor": 14.1}, {"step": "Ir(EtCp)(chd)* → Ir(cyclo[C(CHCH3)CHCHCHCH])(chd)* + H*", "rev-vdW-DF2": [-2.99, 0.61, 8.1, 9.1, 9.9], "r²SCAN+rVV10": [-3.33, 0.62, 7.9, 9.0, 9.8], "optB88-vdW": [-2.77, 0.73, 6.8, 8.0, 9.0], "RPBE": [-1.42, 0.77, 6.4, 7.7, 8.7], "bonds_at_the_saddle": "C–H 1.44 Å", "log10_prefactor": 14.5}, {"step": "Ir(EtCp)(chd)* → Ir(EtCp)(chd)(g)", "rev-vdW-DF2": [1.29, 1.29, 5.0, 7.3, 9.0], "r²SCAN+rVV10": [1.71, 1.71, 0.5, 3.6, 5.8], "optB88-vdW": [1.39, 1.39, 3.9, 6.4, 8.2], "RPBE": [-0.55, 0.0, 13.0, 13.1, 13.1], "log10_prefactor": 18.7}], "O3*": [{"step": "O3* → O2* + O*", "note": "Its lowest proposed path had no saddle. Any further barrier is the height of a pose on that path over the lowest one.", "rev-vdW-DF2": [-2.21, 0.0, 12.6, 12.5, 12.5], "r²SCAN+rVV10": [-2.34, 0.0, 12.9, 12.9, 12.8], "optB88-vdW": [-2.23, 0.0, 12.8, 12.8, 12.7], "RPBE": [-2.12, 0.04, 12.0, 12.1, 12.1], "log10_prefactor": 12.5}, {"step": "O3* → O3(g)", "rev-vdW-DF2": [2.67, 2.67, -11.4, -6.6, -3.2], "r²SCAN+rVV10": [3.07, 3.07, -15.6, -10.0, -6.2], "optB88-vdW": [2.73, 2.73, -12.0, -7.1, -3.6], "RPBE": [1.75, 1.75, -1.5, 1.6, 3.7], "log10_prefactor": 16.9}], "(EtCp)*": [{"step": "(EtCp)* → cyclo[C(CHCH3)CHCHCHCH]* + H*", "values": "as above"}, {"step": "(EtCp)* + O* → cyclo[C(CHCH3)CHCHCHCH]* + OH*", "rev-vdW-DF2": [-0.3, 1.06, 3.0, 4.8, 6.0], "r²SCAN+rVV10": [-0.4, 1.13, 2.3, 4.2, 5.5], "optB88-vdW": [-0.25, 1.07, 3.0, 4.7, 6.0], "RPBE": [-0.16, 1.02, 3.4, 5.1, 6.3], "bonds_at_the_saddle": "C–H 1.43 Å, H–O 1.15 Å", "log10_prefactor": 14.1}], "chd*": [{"step": "chd* → cyclo[CH2CHCHCHCHCH]* + H*", "rev-vdW-DF2": [-0.48, 0.44, 9.2, 9.8, 10.3], "r²SCAN+rVV10": [-0.6, 0.4, 9.6, 10.2, 10.6], "optB88-vdW": [-0.42, 0.53, 8.2, 9.0, 9.6], "RPBE": [-0.35, 0.56, 7.9, 8.8, 9.4], "bonds_at_the_saddle": "C–H 1.48 Å", "log10_prefactor": 13.7}, {"step": "chd* → chd(g)", "rev-vdW-DF2": [2.53, 2.53, -7.9, -3.2, 0.0], "r²SCAN+rVV10": [2.96, 2.96, -12.5, -7.0, -3.3], "optB88-vdW": [2.38, 2.38, -6.3, -1.9, 1.1], "RPBE": [0.81, 0.81, 10.5, 11.9, 12.9], "log10_prefactor": 19.0}]}, "the_precursor_alone": {"about": "One dose and purge of the precursor on the clean face at 400 °C, in rev-vdW-DF2's simulation.", "gases_given_off_less_taken_up_per_nm2": {"H2(g)": 7.2, "Ir(EtCp)(chd)(g)": -1.4, "C6H6(g)": 0.3}, "left_on_each_nm2": {"CCHCHC(C)CHC*": 1.3, "CCHCHCHC*": 1.1, "CCHCHC*": 0.45, "C*": 0.38}, "one_of_its_routes": "Ir(EtCp)(chd)(g) → Ir(s) + C6H6(g) + CCHCHC(C)CHC* + 4 H2(g)", "steps": [{"step": "Ir(EtCp)(chd)(g) → Ir(EtCp)(chd)*", "values": "as above"}, {"step": "Ir(EtCp)(chd)* → Ir(chd)* + (EtCp)*", "values": "as above"}, {"step": "Ir(chd)* → Ir(cyclo[CH2CHCHCHCHCH])* + H*", "values": "as above"}, {"step": "(EtCp)* → cyclo[C(CHCH3)CHCHCHCH]* + H*", "values": "as above"}, {"step": "Ir(cyclo[CH2CHCHCHCHCH])* → Ir* + cyclo[CH2CHCHCHCHCH]*", "values": "as above"}, {"step": "cyclo[C(CHCH3)CHCHCHCH]* → cyclo[C(CHCH2)CHCHCHCH]* + H*", "values": "as above"}, {"step": "cyclo[C(CHCH2)CHCHCHCH]* → cyclo[C(CHCH)CHCHCHCH]* + H*", "values": "as above"}, {"step": "cyclo[C(CHCH)CHCHCHCH]* → cyclo[C(CHC)CHCHCHCH]* + H*", "values": "as above"}, {"step": "cyclo[C(CHC)CHCHCHCH]* → cyclo[C(CHC)CCHCHCH]* + H*", "values": "as above"}, {"step": "cyclo[CH2CHCHCHCHCH]* → C6H6* + H*", "values": "as above"}, {"step": "cyclo[C(CHC)CCHCHCH]* → cyclo[C(CHC)CCCHCH]* + H*", "values": "as above"}, {"step": "cyclo[C(CHC)CCCHCH]* → CCHCHC(C)CHC*", "values": "as above"}, {"step": "C6H6* → C6H6(g)", "rev-vdW-DF2": [2.29, 2.29, -6.0, -1.8, 1.1], "r²SCAN+rVV10": [2.73, 2.73, -10.8, -5.8, -2.3], "optB88-vdW": [2.04, 2.04, -3.4, 0.3, 2.9], "RPBE": [0.5, 0.5, 13.0, 13.1, 13.1], "log10_prefactor": 18.3}, {"step": "2 H* → H2*", "times": "4", "rev-vdW-DF2": [0.96, 1.01, 4.0, 6.0, 7.3], "r²SCAN+rVV10": [1.18, 1.19, 2.2, 4.4, 6.0], "optB88-vdW": [0.88, 0.95, 4.7, 6.5, 7.8], "RPBE": [0.77, 0.93, 4.9, 6.7, 7.9], "bonds_at_the_saddle": "H–H 0.76 Å", "log10_prefactor": 14.9}, {"step": "H2* → H2(g)", "times": "4", "rev-vdW-DF2": [0.05, 0.05, 11.1, 11.0, 11.0], "r²SCAN+rVV10": [0.06, 0.06, 11.0, 10.9, 10.9], "optB88-vdW": [0.06, 0.06, 11.0, 10.9, 10.9], "RPBE": [-0.02, 0.0, 11.8, 11.6, 11.5], "log10_prefactor": 11.4}, {"step": "Ir* → Ir(s)", "values": "as above"}]}, "by_thermodynamics": {"about": "Each reactant's most favourable overall reaction by itself or with the film, whatever its rate, among the calculated solids and this network's gases, by rev-vdW-DF2's free energy at 300 °C.", "Ir(EtCp)(chd)": {"reaction": "Ir(EtCp)(chd)(g) → Ir(s) + 35/4 C(s) + 17/4 CH4(g)", "electronic energy, and free energy at 200, 300 and 400 °C with each gas at 1 bar, in eV": {"rev-vdW-DF2": [-5.58, -7.75, -8.15, -8.54], "r²SCAN+rVV10": [-5.75, -7.93, -8.33, -8.71], "optB88-vdW": [-5.77, -7.94, -8.34, -8.73], "RPBE": [-4.66, -6.84, -7.24, -7.62]}, "agreement": "The functionals agree on the sign at 300 °C, where they differ by up to 1.10 eV, or 14% of its mean size."}, "O3": {"reaction": "3/2 Ir(s) + O3(g) → 3/2 IrO2(s)", "electronic energy, and free energy at 200, 300 and 400 °C with each gas at 1 bar, in eV": {"rev-vdW-DF2": [-5.52, -4.38, -4.16, -3.93], "r²SCAN+rVV10": [-6.27, -5.12, -4.9, -4.68], "optB88-vdW": [-5.96, -4.81, -4.59, -4.37], "RPBE": [-4.19, -3.04, -2.82, -2.6]}, "agreement": "The functionals agree on the sign at 300 °C, where they differ by up to 2.08 eV, or 51% of its mean size."}}, "decomposition_in_the_gas": {"method": "Single points in Gaussian bases in our DFT code, on PBE0-D3(BJ) structures, for the single steps that a search with the learned potential OrbMol-v2 found likeliest. Saddles have transition-state theory's rates, and bonds that break without one a ceiling, from rejoining at every collision. The rates are for 10 Pa of the vapour in 100 Pa of N2, and are forward ones alone, so less is lost where the products rejoin. Surfaces, chains and routes of several steps aren't counted, and can be far faster. Against 5 measured rates of silanes' and aluminium alkyls' eliminations at high pressure, the rates were off by a mean factor of 18.1 in ωB97M-V, 19.8 in PBE0-D3(BJ) and 86.0 in r²SCAN-D4. As free-energy barriers, in ωB97M-V, 8 differences between them of over 0.2 eV (0.68 on average) were 29% off, and 100% had the right sign. So ωB97M-V missed our pass mark (tenfold, with differences under 50% off and 85% right in sign). No transition metal's rate was checked, nor the slowing at low pressure. These rates aren't in the simulation.", "Ir(EtCp)(chd)": {"fastest_at_400_°C": "Ir(EtCp)(chd) → Ir(cyclo[C(CH2)CHCHCHCH])(chd) + CH3", "doubts": ["A cyclic diene can pass its hydrogens to the metal and on to another ligand, or lose them as H2, in several steps, which the total lacks."], "log10 of a ceiling on the calculated channels' forward rate per second at 200, 300 and 400 °C": {"ωB97M-V": [-18.8, -12.1, -7.4], "PBE0-D3(BJ)": [-17.1, -10.7, -6.2], "r²SCAN-D4": [-13.6, -7.8, -3.8], "ωB97M(2)": [-19.1, -12.3, -7.6], "CCSD(T)": [-18.1, -11.6, -7.0]}}, "O3": {"fastest_at_400_°C": "O3 → O2 + O", "log10 of a ceiling on the calculated channels' forward rate per second at 200, 300 and 400 °C": {"ωB97M-V": [0.5, 1.8, 2.7], "PBE0-D3(BJ)": [0.5, 1.8, 2.7], "r²SCAN-D4": [-1.4, 0.2, 1.4], "ωB97M(2)": [0.3, 1.6, 2.5], "CCSD(T)": [-1.6, 0.1, 1.3]}}}}, "simulated_growth": {"about": "Simulated every 25 °C. Growth is the metal's atoms a nm² in the last cycle, and counts from 0.15. It's unlimited, as in chemical vapour deposition, if it's over 30 or if a dose of the precursor by itself still deposits over a quarter as much after 200 to 1,900 s of it, on the shared steps, which lack any traps or routes that this cycle's add. That deposit may then still be changing, by tenfold or more. What one reactant deposits otherwise is named at about that share, and etching is a net loss of the metal. Such rates assume an endless supply of gas. Self-limited growth needn't be saturated, since the cycle may clear the residues that stop a reactant by itself. A window is where growth is self-limited, the metal's share of the deposit is within 9 at.% of the film's, the precursor doesn't go on depositing with its residues, and no foreign solid is named. One is named only if it's favoured at the end of every dose (in unlimited growth, of the precursor's), among the elements and the incomplete set of compounds, nearly all binary, that were calculated. The face also has to hold over one atom a nm² of each of its foreign elements, even if only in whole ligands, so a solid may be favoured within a window too. Of several, the one that gains most for each of its atoms is named, though another may be more stable. All four functionals put every checked deposition from a halide, a carbonyl or RuO4 too far uphill, by about half of its enthalpy's mean size, so a lack of growth, or etching, may be false even where they agree.", "doubt": "The precursor's carbon has no sink in the model's main runs, so any that stays shuts the face, and limits the growth by assumption. A lack of deposition by the precursor alone, or a window's upper end, is therefore no sign that it's stable. In the other limit, if its carbon can also become graphite with no barrier, which may be too easy, the precursor alone first goes on depositing at 350 °C in rev-vdW-DF2. Only bare C atoms and chains become graphite, so any other fragments can jam the face, and delay that by over 100 K. IrO2 or IrO3 leaves as fast as its vapour pressure in the model allows at 325 to 350 and 425 to 650 °C in rev-vdW-DF2; 500 to 650 °C in r²SCAN+rVV10; 325 to 650 °C in optB88-vdW. That rate is an upper bound, and the pressure can be several powers of ten off, so any etching, onset or end of growth there is unsure. Up to 400 °C the film is etched as IrO3 in only some functionals (400 °C in rev-vdW-DF2; 50 to 400 °C in RPBE), so that may be their error. At 50 °C that gas's vapour pressure is about 1e-21 Pa in rev-vdW-DF2, 1e-30 Pa in r²SCAN+rVV10, 1e-22 Pa in optB88-vdW and 1e2 Pa in RPBE. Near or below the simulated amounts of O*, DFT's layers rebuild the face or react, so their saturation is unsure, and a real face may go on reacting. Whether rev-vdW-DF2 has a window rests on which adsorbates are assumed to crowd each other.", "rev-vdW-DF2": {"outcomes": {"50 to 275 °C": "no growth of Ir, with solid IrO2 favoured", "300 to 375 °C": "self-limited growth", "400 to 650 °C": "etching"}, "°C": [100, 150, 200, 250, 300, 350, 400], "Ir in a cycle": [0, 0, 0, 0, 1.3, 1.3, -0.19], "Ir from the precursor alone, with no sink for its carbon": [0, 0, 0, 0, 0, 0, 0], "Ir from the precursor alone, if its residues can form solids, and its carbon graphite, with no barrier": [0, 0, 0, 0, 0, 0.45, 3.6], "earlier_cycles_that_did_grow_where_the_last_doesn't,_if_ten_or_more": {"275 °C": 38}, "C left in broken ligands by its first dose": [16, 17, 17, 16, 17, 17, 17], "at_275_°C_where_the_cycles_give_no_growth": {"left_on_each_nm2": {"O*": 10, "CCHCHC*": 4.0, "CCHCHC(C)CHC*": 0.21}}}, "r²SCAN+rVV10": {"outcomes": {"50 to 275 °C": "no growth of Ir, with solid IrO2 favoured", "300 to 550 °C": "self-limited growth", "575 to 650 °C": "etching"}, "°C": [100, 150, 200, 250, 300, 350, 400], "Ir in a cycle": [0, 0, 0, 0, 0.42, 1.5, 1.6], "Ir from the precursor alone, with no sink for its carbon": [0, 0, 0, 0, 0, 0, 0], "Ir from the precursor alone, if its residues can form solids, and its carbon graphite, with no barrier": [0, 0, 0, 0, 0, 0, 2.2], "C left in broken ligands by its first dose": [17, 17, 18, 17, 17, 18, 18], "at_275_°C_where_the_cycles_give_no_growth": {"left_on_each_nm2": {"O*": 13, "CCHCHC*": 2.5, "IrO(chd)*": 0.95}, "most_limiting_step": "CCHCHC* → CHCHC* + C*, in the dose and purge of O3. Its barrier on the bare face is 1.69 eV. Made ten times faster both ways, it raises the growth a few cycles later from 0.035 to 0.67, the most of 53 tried that pile up no residue. Over the last 20 of 200 more cycles the mean growth is 0.66 with that haste, and 0.036 without."}}, "optB88-vdW": {"outcomes": {"50 to 275 °C": "no growth of Ir, with solid IrO2 favoured", "300 to 375 °C": "self-limited growth", "400 °C": "no growth of Ir", "425 to 650 °C": "etching"}, "°C": [100, 150, 200, 250, 300, 350, 400], "Ir in a cycle": [0, 0, 0, 0, 1.2, 1.8, -0.055], "Ir from the precursor alone, with no sink for its carbon": [0.018, 0, 0, 0, 0, 0, 0], "Ir from the precursor alone, if its residues can form solids, and its carbon graphite, with no barrier": [0.018, 0, 0, 0, 0, 0.87, 4.6], "earlier_cycles_that_did_grow_where_the_last_doesn't,_if_ten_or_more": {"275 °C": 16}, "C left in broken ligands by its first dose": [10, 15, 17, 17, 18, 18, 18], "at_275_°C_where_the_cycles_give_no_growth": {"left_on_each_nm2": {"O*": 9.4, "CCHCHC*": 3.8, "CCHCHC(C)CHC*": 0.18, "IrO3*": 0.11}, "most_limiting_step": "CCHCHC* → CHCHC* + C*, in the dose and purge of O3. Its barrier on the bare face is 1.65 eV. Made ten times faster both ways, it raises the growth a few cycles later from 0.15 to 0.72, the most of 37 tried that pile up no residue. Over the last 20 of 200 more cycles the mean growth is 0.72 with that haste, and 0.15 without."}}, "RPBE": {"outcomes": {"50 °C": "etching, with solid IrO2 favoured", "75 to 650 °C": "etching"}, "°C": [100, 150, 200, 250, 300, 350, 400], "Ir in a cycle": [-1.6, -6200000, -5800000, -5500000, -5300000, -5100000, -4900000], "Ir from the precursor alone, with no sink for its carbon": [0, 0, 0, 0, 0, 0, 0], "Ir from the precursor alone, if its residues can form solids, and its carbon graphite, with no barrier": [0, 0, 0, 0, 0, 0, 0], "C left in broken ligands by its first dose": [0, 0, 0, 0, 0, 0, 0]}, "rev-vdW-DF2, if every adsorbate crowds every other": {"50 to 300 °C": "no growth of Ir, with solid IrO2 favoured", "325 °C": "no growth of Ir, with solid C favoured", "350 °C": "etching, with solid C favoured", "375 to 425 °C": "no growth of Ir, with solid C favoured", "450 to 650 °C": "etching, with solid C favoured"}}, "one_simulated_cycle": {"about": "Cycle 7 of rev-vdW-DF2's simulation at 350 °C, on each nm². Only the largest amounts are given.", "doses": [{"dose": "Ir(EtCp)(chd)", "gases_given_off_less_taken_up": {"H2O(g)": 4.1, "H2(g)": 4.0, "Ir(EtCp)(chd)(g)": -1.5, "CO2(g)": 1.2, "C6H6(g)": 0.3, "CO(g)": 0.057}, "left_after_its_purge": {"O*": 1.4, "CCHCHC(C)CHC*": 1.4, "CCHCHCHC*": 1.2, "C*": 0.29, "CCHCHC*": 0.28}}, {"dose": "O3", "gases_given_off_less_taken_up": {"O2(g)": 5600000, "O3(g)": -3700000, "CO2(g)": 17, "H2O(g)": 4.1, "IrO3(g)": 0.23, "H2(g)": 0.027}, "left_after_its_purge": {"O*": 7.9}}]}, "simulated_window_up_to_400_°C": {"rev-vdW-DF2": "300 to 375 °C", "r²SCAN+rVV10": "300 to 400 °C", "optB88-vdW": "300 to 375 °C", "RPBE": "none", "agreement": "The functionals disagree on whether there is one.", "rev-vdW-DF2, if every adsorbate crowds every other": "none", "rev-vdW-DF2, if the steps whose tops weren't found have no barrier": "300 to 375 °C", "what the precursor's own deposition leaves of each window if its carbon can also become graphite with no barrier": {"rev-vdW-DF2": "300 to 325 °C", "r²SCAN+rVV10": "300 to 375 °C", "optB88-vdW": "300 to 325 °C"}, "caveat": "Within rev-vdW-DF2's window, a long dose of the precursor by itself favours solid C. It might go on decomposing on that solid, which the model can't show, so a real window may end far lower.", "solids_within_a_cycle": "At 350 °C rev-vdW-DF2 favours solid C after Ir(EtCp)(chd), by 0.67 eV an atom; and IrO2 after O3, by 0.95 eV an atom. The model keeps such atoms on top, for another dose to remove, so a real film may be less pure, or that solid."}}